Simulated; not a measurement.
{"formula": "C6H10ClN3", "space_group": "C2/c", "property": "effective masses", "method": {"name": "r²SCAN+rVV10 without spin–orbit coupling or phonons, as the bare bands' conductivity masses, averaged over each edge's carriers at 300 K", "program": "The DFT code and BoltzTraP2 26.3.1"}, "notes": ["A carrier's mass is the harmonic mean over directions.", "The distance to the next band is the least at one k-point, among the states within 0.1 eV of the edge.", "A density-of-states mass gives the effective density of states at 300 K, and can lie under the conductivity mass where a band isn't parabolic.", "Values are capped at 50 mₑ. A heavier mass is only rough, and the interpolation's noise can make it far too light.", "The remaining notes are on the crystal's structure and ground state.", "In a crystal of molecules, the gap in r²SCAN+rVV10 was typically 35 to 45% narrower than by G₀W₀ in our tests."], "values": {"electron_mass_mₑ": 9.8, "electron_masses_by_direction_mₑ": {"along c": 4.4, "along b": 13, "normal to the bc plane": "over 50"}, "electron_density_of_states_mass_mₑ": 11, "effective_density_of_conduction_states_at_300_K_per_cm3": 9e+20, "conduction_bottom_at": "Γ", "distance_to_the_next_conduction_band_eV": 0.0, "hole_mass_mₑ": 7.4, "hole_masses_by_direction_mₑ": {"at 6° from the normal to the bc plane": 4.7, "along b": 10, "at 6° from c": 11}, "hole_density_of_states_mass_mₑ": 5.4, "effective_density_of_valence_states_at_300_K_per_cm3": 3.2e+20, "valence_top_at": "Γ", "distance_to_the_next_valence_band_eV": 0.0}, "structure": {"cell": {"a": 16.096, "b": 8.464, "c": 11.738, "beta": 107.55}, "sites": [["C", "8f", 0.0882, 0.0554, 0.3756], ["C", "8f", 0.1449, 0.1205, 0.0546], ["C", "8f", 0.1612, 0.0126, 0.9729], ["C", "8f", 0.1915, 0.4645, 0.9408], ["C", "8f", 0.2089, 0.2991, 0.2325], ["C", "8f", 0.2148, 0.1843, 0.1401], ["H", "8f", 0.026, -0.0081, 0.8782], ["H", "8f", 0.0589, 0.4336, 0.8895], ["H", "8f", 0.0886, 0.184, 0.383], ["H", "8f", 0.079, 0.1563, 0.0475], ["H", "8f", 0.097, 0.0247, 0.2894], ["H", "8f", 0.1015, 0.4283, 0.5023], ["H", "8f", 0.1421, 0.3406, 0.2145], ["H", "8f", 0.1509, 0.323, 0.788], ["H", "8f", 0.2308, 0.2436, 0.3209], ["H", "8f", 0.2517, 0.3994, 0.2333], ["N", "8f", 0.1103, 0.4977, 0.4353], ["N", "8f", 0.2042, 0.36, 0.8595], ["N", "8f", 0.2415, 0.0292, 0.4755], ["Cl", "8f", 0.0618, 0.2811, 0.6312]], "relaxed_in": "r²SCAN+rVV10", "starting_structure": "a measured one from the Crystallography Open Database"}, "ground_state": {"method": "r²SCAN+rVV10", "program": "dft", "energy_above_hull_meV_per_atom": 127, "magnetic_order": "none"}, "notes_on_the_results": {"notes": ["Electrons, whose edge lies at Γ: 4.41 mₑ along c, 12.9 along b and 490 normal to the bc plane, with a harmonic mean of 9.80. Their density-of-states mass, with all bands and valleys, is 10.9 mₑ. At the edge's own wavevector, the next band lies 0.19 eV higher. Among the states within 0.1 eV of the edge, that vertical distance falls to zero.", "The remaining notes are on the crystal's structure and ground state.", "Its volume ends 7% smaller than in the measured structure from which it began. The calculation leaves out thermal and zero-point expansion."], "on_the_method": {"known_error": "We have no test on crystals of molecules or on bands as narrow as its electrons' and holes', whose masses depend strongly on the functional, and whose real carriers often hop as small polarons."}}, "run_times": {"this_property": ["r²SCAN+rVV10 single point with band energies, 5 runs (80 atoms, 15 k-points): from 25 s (bands at 23 k-points) to 2.0 min (bands at 320 k-points) on 16 vCPUs, summing to 6.4 min.", "BoltzTraP2, band interpolation and Boltzmann transport (80 atoms, 15 bands, 325 irreducible k-points): 4 s on 4 vCPUs (Intel Xeon).", "Together these used 1.7 vCPU-hours."]}}